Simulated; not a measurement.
{"formula": "Y5Rh2O12", "space_group": "C2/m", "property": "surface energy and work function", "of": {"face": "(1 1 -2)", "termination": "O, with RhO4 at 0.33 Å beneath it as cut"}, "method": {"name": "r²SCAN on a slab", "program": "dft", "known_error": "In our r²SCAN tests on four faces of Fe and Ni, work functions were 0.25 to 1.0 eV too low, and Fe's mean surface energy matched measurement; other magnets' are untested."}, "notes": ["The slab was started in the crystal's magnetic order, and no other was tried at the face.", "The surface stress is rough: in our test on one face of a metal, it went from 0.8 to 1.9 N/m with the mesh and the thickness.", "The moments are sizes, for each element's outermost atoms, however deep those lie. Each is within a sphere whose radius is about 0.4 of its atom's shortest bond, so a change in that bond at the face changes the value by that alone.", "The cut breaks 12.4 Y–O (2.30 to 2.39 Å) and 2.5 Rh–O (2.01 Å) bonds per nm², for the two new faces together.", "The slab is bare and stoichiometric. A learned potential (PET-OMat) chose its cut and starting positions, from which r²SCAN relaxed it. A reconstruction may have been missed, and no other thickness was tried.", "The remaining notes are on the crystal's structure and ground state.", "Without a U, r²SCAN can turn an insulating oxide or halide with moments into a metal.", "r²SCAN can give a metal moments that are too large, or that the real one lacks, and can choose the wrong order."], "caution": "The crystal's structure or ground state is in some doubt; see the notes after the results.", "values": {"surface_energy_J_per_m2": 1.04, "work_function_eV": 5.18, "tensile_surface_stress_averaged_over_directions_N_per_m": 1.9, "outer_atoms_move_out_from_slab_middle_A": {"O": 0.01}, "moment_within_spheres_of_topmost_atoms_μB": {"Rh": 0.83}, "their_moment_within_spheres_in_the_crystal_μB": {"Rh": 0.7}}, "structure": {"cell": {"a": 12.276, "b": 5.868, "c": 7.223, "beta": 107.23}, "sites": [["Y", "2a", 0, 0, 0], ["Y", "4i", 0.3027, 0, 0.1399], ["Y", "4i", 0.309, 0, 0.6703], ["Rh", "4h", 0, 0.2463, 0.5], ["O", "4i", 0.0002, 0, 0.681], ["O", "4i", 0.4997, 0, 0.312], ["O", "8j", 0.1524, 0.2492, 0.0741], ["O", "8j", 0.1648, 0.2638, 0.5832]], "relaxed_in": "r²SCAN", "starting_structure": "a calculated one from the Alexandria database", "slab": {"atoms": 76, "thickness_A": 12.3, "surface_cell": {"a": 6.8, "b": 11.88, "gamma": 90.9}}}, "ground_state": {"method": "r²SCAN", "program": "dft", "energy_above_hull_meV_per_atom": 0, "magnetic_order": "ferromagnetic", "kind_of_order_is_decided_in_this_method": false}, "notes_on_the_results": {"notes": ["The remaining notes are on the crystal's structure and ground state.", "The magnetic order is undecided, since the lowest states are too close to rank with confidence.", "The ground state leaves out spin–orbit coupling, which is strong on Rh, and can change or remove the moments, and with them the order and any gap."]}, "run_times": {"this_property": ["The learned potential PET-OMat, first guess at the structure, which DFT may not use (19 atoms): 9 s on 4 vCPUs (AMD EPYC).", "The learned potential PET-OMat, screening and relaxations of candidate slabs, 3 runs (at most 96 atoms): from 2.0 min (1 face) to 7.2 min (14 faces) on 16 vCPUs (AMD EPYC), summing to 16 min.", "r²SCAN relaxation in a fixed cell, 4 runs (spin-polarised, cell with vacuum): from 63 s (38 atoms, 35 k-points, 5 steps) to 5.8 min (76 atoms, 24 k-points, 6 steps) on 16 vCPUs (Intel Xeon), summing to 12 min.", "r²SCAN single point, 6 runs (spin-polarised): from 38 s (19 atoms, 10×10×10 k-mesh) to 5.4 min (38 atoms, 100 k-points, cell with vacuum) on 16 vCPUs, summing to 18 min.", "Together these used 12 vCPU-hours.", "These runs were for 3 cuts of its faces together."]}}